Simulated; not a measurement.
{"material": "amorphous Ga₀.₆Nb₀.₄O₁.₉ on Si", "family": "amorphous insulators on silicon, germanium and other cubic channels", "design": {"channel": "Si", "host": "Ga", "guest": "Nb", "share": 0.4, "nitrogen": 0}, "what": "one periodic stack of amorphous Ga₀.₆Nb₀.₄O₁.₉ and Si(001), with two interfaces", "formula": "Ga25Nb17O96Si88", "method": "A stack is periodic, with two abrupt interfaces on Si(001), and has no native oxide, interlayer, hydrogen or fixed charge. The insulator has just enough extra anions to take the electrons of the faces' cut bonds. The insulator was melted and quenched between the faces by the learned potential PET-MAD, with every mass set to 25 u, under restraints that keep the channel whole, its back bonds free of anions, the anions apart and the film unpolarised. Then r²SCAN relaxed it for up to about eight steps at one k-point, with the channel's inner planes held, and lined up the two sides by the potentials at their atoms. The insulator's edges are medians over 6 cells of the glass alone, which PET-MAD quenched and r²SCAN relaxed. They are from PBE0 with 1/ε∞ of exact exchange, in one snapshot of PET-MAD's zero-point and 300 K vibrations. The channel's edges are HSE06's at r²SCAN's lattice, with the valence edge raised as spin–orbit coupling raises r²SCAN's. The code is our DFT code, but for the channel's lattice and spin–orbit shift and the glass's ε∞, which are VASP's.", "check_against_measurements": {"summary": "This method failed its check, against internal photoemission from one group on 12 channels and photoemission from seven groups on silicon. Between channels, a change in the insulator's conduction edge over the channel's valence edge was 0.68 eV off (root mean square), where 0.5 was allowed and predicting no change gives 0.70. A change of insulator was 0.69 eV off for electrons, against 0.64, and 0.87 for holes, against 0.92. Without silica, both were about twice as far off as predicting no change. Against internal photoemission, the conduction edges of insulators other than silica lay 0.5 eV too low on silicon, on average, and 0.5 eV too high on germanium. Barriers for holes were 0.7 eV too high on average, and Al₂O₃'s and HfO₂'s on silicon 0.9 to 2.3 eV too high. Nine of the alloy channels weren't compared, SiGe among them. The channel's gap, which the barrier for electrons subtracts, is unchecked, as are the density, the permittivity and the bonds.", "properties": {}}, "caveats": ["The potential feels no long-range field, and it sets where the ions near the interface end up, and so the interface's dipole. Melting eight pairs again in r²SCAN moved their mean barriers by up to 0.7 eV, and the standard errors leave that out.", "A stack has a gap if r²SCAN gives it over 0.3 eV at its one k-point. The others are averaged in, and the mean is unsound if they are the majority.", "By our own rule, a cell is partly crystallised if its cations' strongest Bragg peak is over half a perfect crystal's. Glassy ones have 0.15 to 0.4 of it, and some lie between.", "The hybrid's gaps of these glasses can miss those of real films by about 2 eV either way. Silica's is 9.9 eV against a measured 8.9 (Afanas'ev and Stesmans, 2000)."], "this_stack": {"electron_barrier_ev": null, "hole_barrier_ev": null, "r2scan_gap_at_one_k_point_ev": 0.005}, "mean_of_all_stacks": {"electron_barrier_ev": null, "hole_barrier_ev": null, "percent_with_a_gap": 30.0}, "partly_crystallised": false, "strongest_bragg_peak_of_the_cations": 0.196, "mean_atom_of_the_channel_faces": {"bonds_to_insulator_anions": 2.062, "bonds_to_insulator_cations": 0.0, "bonds_along_the_face": 0.0, "share_with_under_four_bonds": 0.0}, "largest_force_left_ev_angstrom": 0.028, "quench_ps": 14.7, "structure_from_learned_potential": {"lattice_angstrom": [[10.88, 0.0, 0.0], [0.0, 10.88, 0.0], [0.0, 0.0, 32.961]], "sites_fractional": [["Si", 0.0216, 0.0098, 0.4132], ["Si", 0.2236, 0.2243, 0.4157], ["Si", 0.0093, 0.5217, 0.4199], ["Si", 0.2185, 0.7298, 0.416], ["Si", 0.5185, 0.0292, 0.4116], ["Si", 0.7368, 0.2247, 0.4113], ["Si", 0.5321, 0.5122, 0.4124], ["Si", 0.7262, 0.7304, 0.4156], ["Si", 0.1182, 0.376, 0.3767], ["Si", 0.3717, 0.1308, 0.3716], ["Si", 0.1249, 0.8697, 0.3706], ["Si", 0.3732, 0.6215, 0.3765], ["Si", 0.6357, 0.3748, 0.3698], ["Si", 0.878, 0.1167, 0.3714], ["Si", 0.6201, 0.8733, 0.3735], ["Si", 0.8732, 0.6259, 0.3741], ["Si", 0.9993, 0.2513, 0.3317], ["Si", 0.2513, 0.9991, 0.3305], ["Si", 0.9961, 0.7487, 0.3305], ["Si", 0.2488, 0.4967, 0.3332], ["Si", 0.5, 0.2535, 0.3304], ["Si", 0.7488, 0.9946, 0.3308], ["Si", 0.4944, 0.748, 0.3321], ["Si", 0.7558, 0.5024, 0.3297], ["Si", 0.125, 0.125, 0.2888], ["Si", 0.375, 0.375, 0.2888], ["Si", 0.125, 0.625, 0.2888], ["Si", 0.375, 0.875, 0.2888], ["Si", 0.625, 0.125, 0.2888], ["Si", 0.875, 0.375, 0.2888], ["Si", 0.625, 0.625, 0.2888], ["Si", 0.875, 0.875, 0.2888], ["Si", 0.0, 0.0, 0.2476], ["Si", 0.25, 0.25, 0.2476], ["Si", 0.0, 0.5, 0.2476], ["Si", 0.25, 0.75, 0.2476], ["Si", 0.5, 0.0, 0.2476], ["Si", 0.75, 0.25, 0.2476], ["Si", 0.5, 0.5, 0.2476], ["Si", 0.75, 0.75, 0.2476], ["Si", 0.125, 0.375, 0.2063], ["Si", 0.375, 0.125, 0.2063], ["Si", 0.125, 0.875, 0.2063], ["Si", 0.375, 0.625, 0.2063], ["Si", 0.625, 0.375, 0.2063], ["Si", 0.875, 0.125, 0.2063], ["Si", 0.625, 0.875, 0.2063], ["Si", 0.875, 0.625, 0.2063], ["Si", 0.0, 0.25, 0.165], ["Si", 0.25, 0.0, 0.165], ["Si", 0.0, 0.75, 0.165], ["Si", 0.25, 0.5, 0.165], ["Si", 0.5, 0.25, 0.165], ["Si", 0.75, 0.0, 0.165], ["Si", 0.5, 0.75, 0.165], ["Si", 0.75, 0.5, 0.165], ["Si", 0.125, 0.125, 0.1238], ["Si", 0.375, 0.375, 0.1238], ["Si", 0.125, 0.625, 0.1238], ["Si", 0.375, 0.875, 0.1238], ["Si", 0.625, 0.125, 0.1238], ["Si", 0.875, 0.375, 0.1238], ["Si", 0.625, 0.625, 0.1238], ["Si", 0.875, 0.875, 0.1238], ["Si", 0.0016, 0.9967, 0.0816], ["Si", 0.2497, 0.2541, 0.0807], ["Si", 0.0015, 0.4981, 0.0809], ["Si", 0.2511, 0.7502, 0.083], ["Si", 0.4988, 0.9981, 0.082], ["Si", 0.7585, 0.2465, 0.0826], ["Si", 0.5007, 0.4949, 0.083], ["Si", 0.7518, 0.7524, 0.0822], ["Si", 0.1265, 0.3775, 0.0362], ["Si", 0.374, 0.1233, 0.0407], ["Si", 0.127, 0.8713, 0.041], ["Si", 0.3688, 0.6162, 0.043], ["Si", 0.6377, 0.3769, 0.0433], ["Si", 0.8819, 0.124, 0.0389], ["Si", 0.624, 0.8736, 0.0402], ["Si", 0.8824, 0.633, 0.0414], ["Si", 0.0254, 0.2287, 0.995], ["Si", 0.2311, 0.0176, 0.9981], ["Si", 0.0109, 0.7323, 0.989], ["Si", 0.2273, 0.5296, 0.9943], ["Si", 0.5332, 0.226, 0.0069], ["Si", 0.7324, 0.018, 0.9998], ["Si", 0.5154, 0.7177, 0.005], ["Si", 0.7366, 0.5277, 0.0014], ["O", 0.1936, 0.4682, 0.8705], ["O", 0.7879, 0.4853, 0.9577], ["O", 0.4813, 0.8813, 0.8889], ["O", 0.1305, 0.1235, 0.9846], ["O", 0.6328, 0.2449, 0.5878], ["O", 0.4763, 0.9375, 0.6622], ["O", 0.282, 0.9099, 0.7444], ["Ga", 0.2576, 0.0794, 0.6228], ["O", 0.1944, 0.8006, 0.8999], ["O", 0.5651, 0.7634, 0.8126], ["O", 0.8956, 0.8011, 0.8832], ["Nb", 0.7121, 0.4673, 0.7272], ["Ga", 0.3444, 0.9202, 0.4826], ["O", 0.8593, 0.7964, 0.5989], ["O", 0.3107, 0.2496, 0.6993], ["O", 0.8001, 0.2611, 0.4536], ["Ga", 0.4961, 0.5266, 0.6442], ["O", 0.2478, 0.7722, 0.6748], ["O", 0.6853, 0.331, 0.7595], ["Nb", 0.2244, 0.3565, 0.6646], ["O", 0.1152, 0.6266, 0.4303], ["Ga", 0.8079, 0.9566, 0.585], ["Ga", 0.7884, 0.6733, 0.5652], ["O", 0.2244, 0.0298, 0.6757], ["O", 0.4088, 0.0137, 0.8087], ["O", 0.6509, 0.1649, 0.8164], ["Nb", 0.4889, 0.1471, 0.8298], ["O", 0.6803, 0.4151, 0.5154], ["Ga", 0.2293, 0.9904, 0.8051], ["Nb", 0.1227, 0.8484, 0.7131], ["O", 0.8667, 0.4448, 0.7064], ["O", 0.4935, 0.417, 0.4476], ["O", 0.7252, 0.3009, 0.9055], ["O", 0.2726, 0.2692, 0.4595], ["O", 0.4617, 0.995, 0.455], ["O", 0.3608, 0.6972, 0.594], ["Ga", 0.3352, 0.5158, 0.9009], ["Nb", 0.9247, 0.9075, 0.9261], ["Ga", 0.8676, 0.3775, 0.924], ["Nb", 0.6223, 0.9858, 0.6932], ["Ga", 0.6855, 0.7797, 0.7652], ["O", 0.0456, 0.8705, 0.9657], ["O", 0.882, 0.6912, 0.5208], ["O", 0.0782, 0.9142, 0.8222], ["O", 0.6271, 0.7191, 0.5629], ["Ga", 0.7438, 0.1882, 0.6277], ["O", 0.9229, 0.5082, 0.8892], ["Ga", 0.961, 0.6662, 0.7833], ["Ga", 0.5103, 0.4101, 0.5013], ["O", 0.9802, 0.046, 0.8991], ["Ga", 0.9439, 0.9409, 0.7889], ["O", 0.3883, 0.6569, 0.7566], ["O", 0.1107, 0.0866, 0.5916], ["O", 0.7804, 0.5252, 0.5917], ["O", 0.9746, 0.948, 0.4552], ["O", 0.4164, 0.8286, 0.5224], ["Ga", 0.4642, 0.2976, 0.5868], ["Nb", 0.378, 0.8011, 0.6413], ["Ga", 0.0118, 0.1342, 0.854], ["O", 0.0676, 0.7154, 0.742], ["O", 0.6226, 0.6217, 0.9911], ["O", 0.0564, 0.6473, 0.8305], ["O", 0.2892, 0.9291, 0.5985], ["O", 0.1221, 0.6327, 0.9812], ["O", 0.3389, 0.2286, 0.6186], ["Nb", 0.8999, 0.8512, 0.4988], ["O", 0.9711, 0.2832, 0.9529], ["Ga", 0.5517, 0.7258, 0.8685], ["O", 0.4978, 0.6885, 0.6583], ["O", 0.9827, 0.3016, 0.8576], ["O", 0.6761, 0.6453, 0.8905], ["Nb", 0.4164, 0.7978, 0.7774], ["O", 0.9325, 0.5009, 0.7861], ["Ga", 0.1707, 0.9607, 0.5557], ["O", 0.2934, 0.4866, 0.953], ["O", 0.7874, 0.794, 0.455], ["Nb", 0.0153, 0.2414, 0.5797], ["Nb", 0.8411, 0.8045, 0.6591], ["Ga", 0.8382, 0.3785, 0.4889], ["O", 0.8917, 0.0836, 0.8141], ["O", 0.0305, 0.9638, 0.7418], ["O", 0.1779, 0.1321, 0.8396], ["O", 0.7395, 0.0538, 0.7429], ["O", 0.7897, 0.9425, 0.5303], ["O", 0.1002, 0.3256, 0.6209], ["Nb", 0.0456, 0.4589, 0.8448], ["Nb", 0.3549, 0.8335, 0.9216], ["O", 0.1161, 0.4078, 0.7041], ["Nb", 0.7829, 0.1802, 0.7741], ["O", 0.44, 0.557, 0.5159], ["O", 0.2282, 0.1305, 0.7655], ["O", 0.8445, 0.3257, 0.6263], ["O", 0.4717, 0.4188, 0.888], ["Ga", 0.2722, 0.214, 0.5105], ["O", 0.2649, 0.0407, 0.5159], ["O", 0.3967, 0.6653, 0.8869], ["O", 0.6364, 0.4636, 0.6741], ["O", 0.4368, 0.7552, 0.9645], ["O", 0.0431, 0.884, 0.5331], ["O", 0.926, 0.2489, 0.7536], ["O", 0.1249, 0.1134, 0.4256], ["O", 0.8685, 0.1102, 0.597], ["O", 0.2889, 0.819, 0.8191], ["O", 0.3943, 0.2783, 0.8129], ["Ga", 0.2292, 0.257, 0.8041], ["O", 0.6298, 0.1238, 0.9875], ["O", 0.3352, 0.4776, 0.6574], ["O", 0.6969, 0.6151, 0.7527], ["O", 0.6264, 0.1284, 0.4217], ["O", 0.8957, 0.7167, 0.955], ["O", 0.6644, 0.1425, 0.6729], ["O", 0.4922, 0.0855, 0.7251], ["O", 0.7469, 0.8491, 0.7061], ["Ga", 0.733, 0.3763, 0.5679], ["O", 0.4908, 0.2976, 0.9648], ["Nb", 0.4657, 0.6902, 0.548], ["Ga", 0.8077, 0.4785, 0.6463], ["Ga", 0.8322, 0.6497, 0.9067], ["O", 0.4177, 0.2897, 0.5317], ["O", 0.0022, 0.8514, 0.6694], ["O", 0.2999, 0.9642, 0.957], ["Ga", 0.008, 0.3949, 0.7473], ["Nb", 0.5575, 0.2981, 0.913], ["O", 0.4946, 0.1554, 0.8873], ["O", 0.8485, 0.7984, 0.786], ["O", 0.2556, 0.808, 0.4555], ["O", 0.7236, 0.938, 0.6374], ["O", 0.1273, 0.3828, 0.7936], ["O", 0.5542, 0.868, 0.7431], ["O", 0.8863, 0.3222, 0.5433], ["O", 0.7871, 0.9646, 0.9567], ["O", 0.5131, 0.4583, 0.5948], ["Ga", 0.1479, 0.7763, 0.8484], ["O", 0.9455, 0.4763, 0.4619], ["Nb", 0.3255, 0.0857, 0.7195], ["O", 0.6272, 0.6213, 0.4291], ["O", 0.1267, 0.2608, 0.5386], ["O", 0.8297, 0.6385, 0.6636]]}, "structure_after_r2scan": {"lattice_angstrom": [[10.88, 0.0, 0.0], [0.0, 10.88, 0.0], [0.0, 0.0, 32.961]], "sites_fractional": [["Si", 0.0229, 0.0093, 0.4121], ["Si", 0.2247, 0.2228, 0.4146], ["Si", 0.0102, 0.5208, 0.4179], ["Si", 0.2187, 0.7285, 0.4148], ["Si", 0.519, 0.0276, 0.411], ["Si", 0.7369, 0.2233, 0.4107], ["Si", 0.5338, 0.511, 0.4111], ["Si", 0.7271, 0.7283, 0.4142], ["Si", 0.1193, 0.3749, 0.376], ["Si", 0.3723, 0.1292, 0.371], ["Si", 0.1254, 0.8692, 0.3698], ["Si", 0.3735, 0.6206, 0.3761], ["Si", 0.6368, 0.3733, 0.3689], ["Si", 0.8782, 0.1159, 0.371], ["Si", 0.6206, 0.8723, 0.373], ["Si", 0.8737, 0.6251, 0.3731], ["Si", 0.9991, 0.2505, 0.3315], ["Si", 0.2512, 0.9988, 0.3302], ["Si", 0.9963, 0.7485, 0.3301], ["Si", 0.2488, 0.4969, 0.3328], ["Si", 0.5002, 0.2526, 0.3302], ["Si", 0.7484, 0.9944, 0.3307], ["Si", 0.4944, 0.7474, 0.3319], ["Si", 0.7556, 0.5018, 0.3293], ["Si", 0.125, 0.125, 0.2888], ["Si", 0.375, 0.375, 0.2888], ["Si", 0.125, 0.625, 0.2888], ["Si", 0.375, 0.875, 0.2888], ["Si", 0.625, 0.125, 0.2888], ["Si", 0.875, 0.375, 0.2888], ["Si", 0.625, 0.625, 0.2888], ["Si", 0.875, 0.875, 0.2888], ["Si", 0.0, 0.0, 0.2476], ["Si", 0.25, 0.25, 0.2476], ["Si", 0.0, 0.5, 0.2476], ["Si", 0.25, 0.75, 0.2476], ["Si", 0.5, 0.0, 0.2476], ["Si", 0.75, 0.25, 0.2476], ["Si", 0.5, 0.5, 0.2476], ["Si", 0.75, 0.75, 0.2476], ["Si", 0.125, 0.375, 0.2063], ["Si", 0.375, 0.125, 0.2063], ["Si", 0.125, 0.875, 0.2063], ["Si", 0.375, 0.625, 0.2063], ["Si", 0.625, 0.375, 0.2063], ["Si", 0.875, 0.125, 0.2063], ["Si", 0.625, 0.875, 0.2063], ["Si", 0.875, 0.625, 0.2063], ["Si", 0.0, 0.25, 0.165], ["Si", 0.25, 0.0, 0.165], ["Si", 0.0, 0.75, 0.165], ["Si", 0.25, 0.5, 0.165], ["Si", 0.5, 0.25, 0.165], ["Si", 0.75, 0.0, 0.165], ["Si", 0.5, 0.75, 0.165], ["Si", 0.75, 0.5, 0.165], ["Si", 0.125, 0.125, 0.1238], ["Si", 0.375, 0.375, 0.1238], ["Si", 0.125, 0.625, 0.1238], ["Si", 0.375, 0.875, 0.1238], ["Si", 0.625, 0.125, 0.1238], ["Si", 0.875, 0.375, 0.1238], ["Si", 0.625, 0.625, 0.1238], ["Si", 0.875, 0.875, 0.1238], ["Si", 0.0006, 0.9988, 0.0818], ["Si", 0.2473, 0.2568, 0.081], ["Si", 0.9979, 0.5006, 0.0814], ["Si", 0.2488, 0.7533, 0.0832], ["Si", 0.4968, 0.0002, 0.0824], ["Si", 0.7559, 0.2491, 0.0823], ["Si", 0.499, 0.4968, 0.0827], ["Si", 0.7499, 0.7529, 0.0823], ["Si", 0.1223, 0.3813, 0.0366], ["Si", 0.371, 0.1258, 0.0411], ["Si", 0.1247, 0.8738, 0.0404], ["Si", 0.3653, 0.6188, 0.0432], ["Si", 0.6354, 0.3794, 0.042], ["Si", 0.8786, 0.1248, 0.039], ["Si", 0.6214, 0.876, 0.0405], ["Si", 0.8799, 0.6349, 0.0411], ["Si", 0.0197, 0.2327, 0.996], ["Si", 0.2258, 0.0244, 0.9988], ["Si", 0.0111, 0.7429, 0.9928], ["Si", 0.2212, 0.5353, 0.9954], ["Si", 0.5291, 0.2276, 0.0073], ["Si", 0.7282, 0.0204, 0.0001], ["Si", 0.5106, 0.7222, 0.0057], ["Si", 0.732, 0.5347, 0.0014], ["O", 0.185, 0.4728, 0.871], ["O", 0.7848, 0.5024, 0.9557], ["O", 0.4758, 0.8877, 0.8899], ["O", 0.1269, 0.1308, 0.9843], ["O", 0.6376, 0.2438, 0.5858], ["O", 0.4835, 0.9259, 0.6588], ["O", 0.284, 0.8991, 0.7404], ["Ga", 0.2597, 0.0773, 0.6219], ["O", 0.19, 0.8132, 0.8996], ["O", 0.5566, 0.7657, 0.8149], ["O", 0.8951, 0.7941, 0.885], ["Nb", 0.7012, 0.4688, 0.7269], ["Ga", 0.3469, 0.9151, 0.4813], ["O", 0.8599, 0.7921, 0.5963], ["O", 0.2822, 0.2385, 0.6984], ["O", 0.7999, 0.2571, 0.4533], ["Ga", 0.4889, 0.5214, 0.6427], ["O", 0.242, 0.7608, 0.6721], ["O", 0.6803, 0.3286, 0.7577], ["Nb", 0.211, 0.3597, 0.6665], ["O", 0.1147, 0.6262, 0.4288], ["Ga", 0.8136, 0.9552, 0.5821], ["Ga", 0.788, 0.6691, 0.5631], ["O", 0.2284, 0.015, 0.6737], ["O", 0.4037, 0.0136, 0.8095], ["O", 0.6475, 0.1635, 0.8151], ["Nb", 0.4853, 0.1488, 0.8289], ["O", 0.6823, 0.4126, 0.5137], ["Ga", 0.2237, 0.9947, 0.8104], ["Nb", 0.1224, 0.8405, 0.7116], ["O", 0.8569, 0.4505, 0.7087], ["O", 0.4968, 0.4134, 0.4458], ["O", 0.7141, 0.3104, 0.9067], ["O", 0.2757, 0.2674, 0.4583], ["O", 0.4647, 0.9916, 0.4546], ["O", 0.3557, 0.6901, 0.5922], ["Ga", 0.3256, 0.5222, 0.9021], ["Nb", 0.9196, 0.9063, 0.9271], ["Ga", 0.8594, 0.3812, 0.9253], ["Nb", 0.6182, 0.9831, 0.6909], ["Ga", 0.6753, 0.775, 0.7712], ["O", 0.0444, 0.8788, 0.9646], ["O", 0.8821, 0.6861, 0.5189], ["O", 0.0704, 0.9167, 0.8223], ["O", 0.6248, 0.7101, 0.561], ["Ga", 0.747, 0.1841, 0.6258], ["O", 0.9167, 0.5094, 0.8893], ["Ga", 0.9566, 0.6678, 0.7835], ["Ga", 0.5132, 0.4041, 0.4993], ["O", 0.9691, 0.0448, 0.8979], ["Ga", 0.9415, 0.943, 0.7869], ["O", 0.3826, 0.6557, 0.759], ["O", 0.1137, 0.0809, 0.5901], ["O", 0.7781, 0.5217, 0.5899], ["O", 0.975, 0.9481, 0.4542], ["O", 0.4169, 0.819, 0.5207], ["Ga", 0.4676, 0.2911, 0.585], ["Nb", 0.3716, 0.7963, 0.6387], ["Ga", 0.0036, 0.1365, 0.8548], ["O", 0.0643, 0.7111, 0.7418], ["O", 0.6169, 0.6268, 0.9901], ["O", 0.053, 0.6493, 0.83], ["O", 0.292, 0.9243, 0.5972], ["O", 0.1194, 0.6398, 0.9813], ["O", 0.3505, 0.2175, 0.6168], ["Nb", 0.9034, 0.8466, 0.4969], ["O", 0.9621, 0.2869, 0.954], ["Ga", 0.5436, 0.7315, 0.8713], ["O", 0.4928, 0.6836, 0.6556], ["O", 0.9746, 0.303, 0.8569], ["O", 0.6716, 0.6534, 0.8914], ["Nb", 0.4077, 0.7999, 0.7774], ["O", 0.9276, 0.5027, 0.7878], ["Ga", 0.1735, 0.9558, 0.5544], ["O", 0.2855, 0.489, 0.9537], ["O", 0.7897, 0.7914, 0.4535], ["Nb", 0.0198, 0.2369, 0.5772], ["Nb", 0.8403, 0.8032, 0.6562], ["Ga", 0.8407, 0.3772, 0.4873], ["O", 0.8901, 0.0857, 0.8122], ["O", 0.0308, 0.9586, 0.74], ["O", 0.1723, 0.1365, 0.842], ["O", 0.7393, 0.0551, 0.7408], ["O", 0.7937, 0.9393, 0.5279], ["O", 0.1013, 0.3127, 0.6213], ["Nb", 0.0365, 0.4619, 0.8457], ["Nb", 0.3483, 0.8429, 0.923], ["O", 0.1048, 0.4209, 0.7048], ["Nb", 0.7797, 0.1797, 0.7729], ["O", 0.4376, 0.5488, 0.5141], ["O", 0.2186, 0.1184, 0.7675], ["O", 0.841, 0.3254, 0.6272], ["O", 0.4613, 0.4241, 0.8883], ["Ga", 0.2776, 0.2081, 0.5087], ["O", 0.2685, 0.0356, 0.5146], ["O", 0.3876, 0.6713, 0.8876], ["O", 0.6317, 0.4641, 0.6727], ["O", 0.4307, 0.7614, 0.9652], ["O", 0.0464, 0.8781, 0.5317], ["O", 0.9202, 0.2514, 0.752], ["O", 0.1254, 0.113, 0.4249], ["O", 0.8728, 0.1116, 0.5932], ["O", 0.2789, 0.8225, 0.8187], ["O", 0.3889, 0.2756, 0.81], ["Ga", 0.222, 0.254, 0.8031], ["O", 0.626, 0.1266, 0.9873], ["O", 0.335, 0.4695, 0.6596], ["O", 0.6885, 0.6142, 0.7544], ["O", 0.6252, 0.1286, 0.4208], ["O", 0.8929, 0.7273, 0.9579], ["O", 0.6621, 0.1378, 0.6701], ["O", 0.4844, 0.0803, 0.7218], ["O", 0.7392, 0.8497, 0.7009], ["Ga", 0.7383, 0.3721, 0.5657], ["O", 0.4803, 0.2972, 0.965], ["Nb", 0.4637, 0.6803, 0.5467], ["Ga", 0.799, 0.4781, 0.6451], ["Ga", 0.8244, 0.6491, 0.9122], ["O", 0.4238, 0.2827, 0.5295], ["O", 0.0015, 0.8472, 0.668], ["O", 0.2962, 0.975, 0.9569], ["Ga", 0.0019, 0.3983, 0.7486], ["Nb", 0.5465, 0.3037, 0.9136], ["O", 0.4867, 0.1621, 0.8857], ["O", 0.8437, 0.8, 0.7847], ["O", 0.2545, 0.8055, 0.4547], ["O", 0.7315, 0.9411, 0.6332], ["O", 0.1215, 0.3813, 0.7937], ["O", 0.5546, 0.8652, 0.7448], ["O", 0.8915, 0.3237, 0.5414], ["O", 0.7802, 0.9662, 0.9567], ["O", 0.5059, 0.455, 0.593], ["Ga", 0.1372, 0.7797, 0.8498], ["O", 0.9463, 0.4745, 0.4598], ["Nb", 0.3168, 0.0778, 0.7196], ["O", 0.6281, 0.6197, 0.4281], ["O", 0.1338, 0.2562, 0.5373], ["O", 0.8296, 0.6365, 0.661]]}, "definitions": "The barrier for holes is the channel's valence edge less the insulator's, and that for electrons is the insulator's conduction edge less the channel's. By our own rule, the glass's valence edge passes over one filled level for every 20 anions, which in oxides usually puts it 0.2 to 0.7 eV under the highest, and with nitrogen can put it further. Its conduction edge passes over up to as many empty levels that are spread over fewer than ten atoms.", "notes_on_the_results": {"why_null": "Most of this design's stacks have no gap, so charge can cross their interfaces and pin the line-up. The mean barriers are left null, as are those of each stack with no gap."}, "run_times": ["r²SCAN and HSE06 on the channel's crystal in our DFT code (8 atoms): 26 s on 16 vCPUs (Intel Xeon).", "melt, quench and vibrations of the glass with PET-MAD, 6 runs (110 atoms): 2,118 to 2,703 s each on 4 vCPUs (AMD EPYC).", "r²SCAN relaxation of the glass in our DFT code, 6 runs (110 atoms): 186 to 774 s each on 16 vCPUs (AMD EPYC, Intel Xeon).", "levels of the glass in our DFT code, once with HSE06 and twice with dielectric-dependent PBE0, 6 runs (110 atoms): 382 to 676 s each on 16 vCPUs (AMD EPYC, Intel Xeon).", "melt and quench of the insulator on the channel with PET-MAD, 10 runs (226 atoms): 1,170 to 1,591 s each on 16 vCPUs (AMD EPYC).", "r²SCAN relaxation of the stack in our DFT code, 10 runs (226 atoms): 183 to 488 s each on 16 vCPUs (AMD EPYC, Intel Xeon)."]}